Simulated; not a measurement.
{"formula": "Hf2Ni9Al", "space_group": "P4/mmm", "property": "magnetic ground state among collinear orders", "method": {"name": "r²SCAN", "program": "dft", "known_error": "On metals of V to Ni other than oxides and halides in our tests, it told rightly whether a magnet has a net moment or is an antiferromagnet in 82 of 96, made strong magnets' net moments 14% too large on average, and gave moments to 13 of 22 that have no magnetic order. Its competing phases and elements may have used any of our builds. Put on one zero, their energies agreed within 0.13 meV per atom in nine of ten, but about one magnetic run in fifty ended in another state."}, "notes": ["The moments are spins alone, and a site's is that within a sphere whose radius is about 0.4 of its atom's shortest bond.", "A label such as Ni1 counts that element's sites, in the structure's order.", "The values with spin–orbit coupling rest on a further run, with no atom moved and the spins started along c. All the others leave it out.", "Moments that are too large can reverse the polarisation's sign, as they do in iron.", "In our tests r²SCAN made most magnetic metals' net moments too large, a few by over half. A weak moment can be several times too large, and even a large one may not be real."], "caution": "Some of these results are doubtful; see the notes after them.", "structure": {"cell": {"a": 3.657, "c": 10.796}, "sites": [["Hf", "2g", 0, 0, 0.326], ["Ni", "1c", 0.5, 0.5, 0], ["Ni", "2e", 0, 0.5, 0.5], ["Ni", "2h", 0.5, 0.5, 0.3278], ["Ni", "4i", 0, 0.5, 0.1547], ["Al", "1a", 0, 0, 0]], "relaxed_in": "r²SCAN", "starting_structure": "a calculated one from the Alexandria database"}, "values": {"magnetic_order": "ferromagnetic", "kind_of_order_is_decided_in_this_method": false, "net_moment_μB_per_formula_unit": 0.5, "magnetisation_T": 0.041, "site_moments_μB": {"Ni1": 0.27, "Ni4": 0.1}, "spin_polarisation_at_fermi_level_percent": -76, "with_spin_orbit": {"sizes_of_spin_moments_μB": {"Ni": {"from": 0.01, "to": 0.26}}, "net_spin_moment_μB_per_formula_unit": 0.5}, "without_it_on_the_same_k_points": {"sizes_of_spin_moments_μB": {"Ni": {"from": 0.01, "to": 0.26}}, "net_spin_moment_μB_per_formula_unit": 0.5}, "list_of_orders": [{"order": "parallel spins", "energy_meV_per_magnetic_atom": 0}, {"order": "spins opposed in none of the Ni1–Ni1 pairs at 3.66 Å and all at 10.80 Å", "energy_meV_per_magnetic_atom": 0.4}, {"order": "spins opposed in half of the Ni1–Ni1 pairs at 3.66 Å and all at 10.80 Å (0.2 μB on Ni)", "energy_meV_per_magnetic_atom": 14.0}, {"order": "spins opposed in half of the Ni1–Ni1 pairs at 3.66 Å and none at 10.80 Å (0.2 μB on Ni)", "energy_meV_per_magnetic_atom": 14.1}]}, "ground_state": {"method": "r²SCAN", "program": "dft", "energy_above_hull_meV_per_atom": 11}, "notes_on_the_results": {"notes": ["By their coarse meshes of k-points, the list's energies can be several meV off.", "The polarisation is averaged over about 0.1 eV, and is negative since it favours the minority spin.", "The magnetic order is undecided, since the lowest states are too close to rank with confidence. One of them has opposed spins and no net moment, and the values are for another. DFT often gives a metal weak moments that the real one lacks, so this one's may not be real.", "This is the lowest state found from eight collinear starts. The list's distances and energies, per magnetic atom, are from rougher runs with fewer k-points, on the structure relaxed from parallel spins. With the full k-points, and relaxed only where that promised a gain, the best other state lies 0.2 meV per magnetic atom higher. The list leaves out the state without moments, which lies at +20. The atoms that count as magnetic here are 1/9 of the Ni."]}}